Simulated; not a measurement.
{"formula": "CaAgP", "space_group": "Pnma", "property": "lattice thermal conductivity", "of": {"temperature_K": 300}, "method": {"name": "the phonons' Boltzmann equation with three-phonon, four-phonon and isotope scattering, and wave-like tunnelling between branches, on forces from r²SCAN", "program": "The DFT code, phono3py 4.13 and FourPhonon 1.3, with our own scripts for the force constants", "known_error": "In our test of r²SCAN near 300 K on 44 crystals that are bonded in three dimensions, it lay typically 13% above single crystals' measured values and 50% above polycrystals', and one in ten was off by a factor of 2."}, "notes": ["The crystal is taken as perfectly ordered, and any mixing of its elements on one kind of site, as in a solid solution, would usually lower the conductivity, and greatly if their masses differ widely.", "The conductivity is a mean over directions, for the perfect lattice as it is at 0 K, whether or not that survives to this temperature.", "The force constants were fitted to the forces in 118 randomly displaced supercells, with Born charges found by perturbation theory with r²SCAN.", "The strongest bonds set the cubic forces' share, which says little of a loosely held atom.", "The carriers' medians are weighted by the heat that each mode carries, and that of the free path needn't be the product of the other two. These medians follow whichever modes still carry the heat, so more scattering can raise them.", "Branches are counted from the lowest at each wavevector.", "The phonons' mesh has 637 wavevectors, and a listed mode's share of the heat is that of all its equivalent wavevectors together. The modes nearest Γ also stand for the longer waves that the mesh misses, so their shares, and those of the lowest frequencies, depend on the mesh. The four-phonon rates are sampled at random, so the lifetime and share of a mode that is scattered mostly that way can be far off.", "Tunnelling between branches is in the conductivity, and is left out of the shares of the heat and of the medians.", "Wavevectors q are in the reciprocal axes of the conventional cell."], "values": {"conductivity_W_per_m_K": 1.7, "conductivity_by_axis_W_per_m_K": {"a": 1.7, "b": 2.1, "c": 1.4}, "isotopically_pure_conductivity_W_per_m_K": 1.7, "conductivity_in_100_nm_grains_W_per_m_K": 1.3, "conductivity_by_axis_within_one_100_nm_grain_W_per_m_K": {"a": 1.4, "b": 1.5, "c": 1.1}, "frequency_below_which_heat_is_carried_in_100_nm_grains_cm-1": {"50%": 50, "90%": 211}, "percent_of_heat_by_the_lowest_three_branches_in_100_nm_grains": 62, "lattice_thermal_diffusivity_mm2_per_s": 0.89, "isochoric_heat_capacity_MJ_per_m3_K": 1.95, "heat_carriers": {"median_free_path_nm": 28, "median_speed_km_per_s": 2.3, "median_lifetime_ps": 12, "percent_of_heat_capacity_that_carries_half_the_heat": 0.6}, "frequency_below_which_heat_is_carried_cm-1": {"50%": 43, "90%": 198}, "percent_of_heat_by_frequency_cm-1": {"0 to 50": 60, "50 to 75": 14, "75 to 100": 3, "100 to 125": 0, "125 to 150": 4, "150 to 175": 3, "175 to 200": 5, "200 to 225": 4, "225 to 250": 3, "over 250": 3}, "percent_of_heat_by_branch": {"1": 22, "2": 23, "3": 27, "4": 1, "5": 1, "6": 1, "7 to 36": 25}, "modes_that_carry_the_most_heat": [{"branch": 3, "at": "q = (0, 1/13, 0)", "equivalent_wavevectors": 2, "frequency_cm-1": 31, "speed_km_per_s": 4.7, "lifetime_ps": 45, "percent_of_heat": 6.2}, {"branch": 3, "at": "q = (0, 1/13, 1/7)", "equivalent_wavevectors": 4, "frequency_cm-1": 43, "speed_km_per_s": 4.4, "lifetime_ps": 19, "percent_of_heat": 4.0}, {"branch": 3, "at": "q = (1/7, 0, 1/7)", "equivalent_wavevectors": 4, "frequency_cm-1": 41, "speed_km_per_s": 3.9, "lifetime_ps": 22, "percent_of_heat": 3.7}, {"branch": 3, "at": "q = (1/7, 0, 0)", "equivalent_wavevectors": 2, "frequency_cm-1": 32, "speed_km_per_s": 4.3, "lifetime_ps": 22, "percent_of_heat": 2.8}, {"branch": 3, "at": "q = (1/7, 1/13, 1/7)", "equivalent_wavevectors": 8, "frequency_cm-1": 50, "speed_km_per_s": 3.6, "lifetime_ps": 11, "percent_of_heat": 2.8}, {"branch": 3, "at": "q = (1/7, 1/13, 0)", "equivalent_wavevectors": 4, "frequency_cm-1": 43, "speed_km_per_s": 4.0, "lifetime_ps": 15, "percent_of_heat": 2.6}, {"branch": 3, "at": "q = (0, 0, 1/7)", "equivalent_wavevectors": 2, "frequency_cm-1": 29, "speed_km_per_s": 4.7, "lifetime_ps": 18, "percent_of_heat": 2.3}, {"branch": 1, "at": "q = (1/7, 1/13, 0)", "equivalent_wavevectors": 4, "frequency_cm-1": 25, "speed_km_per_s": 2.4, "lifetime_ps": 32, "percent_of_heat": 2.1}], "heat_capacity_weighted_anharmonic_linewidth_percent_of_frequency": 2.9, "cubic_forces_at_classical_thermal_displacements_percent_of_harmonic": 20, "four_phonon_percent_of_heat_carrying_phonons_scattering": 18, "tunnelling_percent_of_conductivity": 10}, "structure": {"cell": {"a": 7.143, "b": 4.18, "c": 8.02}, "sites": [["Ca", "4c", 0.0313, 0.25, 0.1828], ["Ag", "4c", 0.141, 0.25, 0.5596], ["P", "4c", 0.2527, 0.25, 0.8759]], "relaxed_in": "r²SCAN", "starting_structure": "a calculated one from the Open Quantum Materials Database"}, "ground_state": {"method": "r²SCAN", "program": "dft", "energy_above_hull_meV_per_atom": 12, "magnetic_order": "none"}, "notes_on_the_results": {"notes": ["The conductivity would be 24% higher without four-phonon scattering, and unchanged in the relaxation-time approximation.", "Our own correction for the longest sound waves, which phono3py's mesh samples poorly, gives 14% of the conductivity.", "The grains' walls are taken to scatter every phonon. The conductivity in grains includes 0.17 W/(m K) of tunnelling, which was calculated again with the walls' scattering added to the modes' widths. The values by axis within one grain include tunnelling.", "Tunnelling isn't calculated again for the mean values without four-phonon scattering and with one isotope of each element, but is held at 0.17 W/(m K).", "By the fitted force constants, the lowest optical mode at Γ is 62 cm⁻¹, moving the atoms mostly along a, with 97% of its kinetic energy on Ag; and the lowest mode of the waves that double the cell, at q = (0, 0, 1/2), is 45 cm⁻¹, moving the atoms mostly along a, with 83% of its kinetic energy on Ag and 11% on Ca. A mode can be low because its atoms are heavy, so these shares needn't show which atom is held most loosely.", "A separate calculation of its harmonic spectrum, by frozen waves, found no imaginary mode at its own wavevectors.", "The remaining notes are on the crystal's structure and ground state.", "The crystal lies 12 meV per atom above another structure of this formula, a measured one (COD 7209300) in space group P-62m.", "At its size, the gap in r²SCAN is typically 20 to 40% too narrow, by our tests, and can be under half the real one."]}, "run_times": {"this_property": ["Drawing of randomly displaced supercells: 1 s on 4 vCPUs (AMD EPYC).", "r²SCAN single point, 104 runs: from 6 s (60 atoms, 4 k-points) to 45 s (60 atoms, 18 k-points) on 16 vCPUs, summing to 29 min.", "r²SCAN single point, 18 runs (36 atoms): from 31 s to 42 s (both of those: 2×2×2 k-mesh) on 4 vCPUs (Intel Xeon), summing to 11 min.", "r²SCAN DFPT permittivity and Born charges with their ground state (12 atoms, 168 k-points, further k-points of its own for the field's response): 95 s on 16 vCPUs (Intel Xeon).", "phono3py and FourPhonon, phonon Boltzmann transport with three-phonon scattering and randomly sampled four-phonon processes, after a fit of force constants to given forces (12 atoms, 637 three-phonon q-points): 2.5 min on 16 vCPUs (AMD EPYC).", "Together these used 9.5 vCPU-hours."]}}